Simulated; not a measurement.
{"subject": "Diffusion of Zn along the coincidence interface of Ir(111) with Si-terminated 3C-SiC(111)", "series": ["Solutes and the host's own atoms diffusing along the coincidence interface of Ir(111) with Si-terminated 3C-SiC(111), in which the moving element changes", "Diffusion of Zn along interfaces of Ir (fcc), in which the liner or cap changes"], "method": "Plane-wave PAW r²SCAN, at a cutoff of 570 eV, with no spin–orbit coupling, zero-point energy, tunnelling or entropy. The periodic cell has 144 sites and one defect, 9.4 Å from its images. Its size is fixed, as are the atoms at its second interface, 13.2 Å away through the Ir and 10.3 Å on the other side. The perfect crystal's cell has 108 sites, and meshes that are about as dense. A learned potential proposed the defect's forms and the hops between them, some of several atoms at once, from 4.5 Å into the Ir, where heights are negative, to 1.0 Å beyond the interface. The guest wasn't tried on the sites of the SiC or inside that, where it may lie lower. An optimiser of ours then relaxed on r²SCAN's forces the forms that might be lowest, and the forms and saddles of the lowest routes, aiming at 0.03 eV/Å, on 6 k-points and with a Gaussian smearing of 0.25 eV. Those runs had no spin. It passed by those of the host's hops that the potential, corrected by the case's DFT results, put about 0.3 eV or more under their route's top. Hops in which atoms pass from site to site in a ring round the cell were left out. Each relaxed hop was traced from end to end, in steps that move no atom by more than about 1 Å, so a short one may have no points but its ends and its top. No frequencies were calculated. Each energy is a single point on 31 k-points, with a search for lower electronic states, extrapolated from a smearing of 0.15 eV. There the program solves a few k-points and interpolates to the rest, and the search's trials take a coarser mesh. The other methods are such single points on r²SCAN's deciding structures, on 31 k-points, scaled to their own volume of Ir: PBEsol (390 eV, lengths × 0.9959) and RPBE (390 eV, lengths × 1.011). Lengths, charges and moments are r²SCAN's. A route is a chain of hops that carries Zn on without end, at least partly along the named direction, and its migration barrier is its highest point over that defect's lowest form. A guest and its vacancy or extra atom travel together, within about half the cell's width, so routes on which they part are left out. Each activation energy counts from the lowest state in its own cell, so where the interface binds the mover it can have a higher one than the crystal and still carry more. An activation energy adds the cost of forming that defect from the lowest state of Zn in the same cell, with the host's atoms taken from or given to the perfect crystal.", "known_errors": "In random cases without a gap, a second search, twice as hard and on another potential, changed the easiest direction's value by 0.03 eV on average (2% of the mean value), and by over 0.1 eV in 4 of 32, and the other direction's by 0.02 eV on average (1% of the mean value), and by over 0.1 eV in 3 of 32. In tests, mostly of metals' grain boundaries, a new search in a cell of about twice the area changed the easiest direction's value by 0.15 eV on average (8% of the mean value), and by over 0.1 eV in 7 of 12, and the other direction's by 0.13 eV on average (6% of the mean value), and by over 0.1 eV in 3 of 11. One ordered boundary or interface at 0 K isn't a real one, which is more disordered and has many routes.", "lab_check": "This sort missed its lab check, of activation energies along wires' interfaces. Differences between liners or caps were off by 0.39 eV, or 128% of their measured size. Real liners and caps are often amorphous, and ours are crystals.", "clean_interface": {"method": "r²SCAN", "surface_cells_of_wire_and_partner": [4, 3], "angle_between_their_shortest_lattice_vectors_deg": 30.0, "wire_strain_percent": 0, "partner_principal_strains_percent": [1.9, 1.9], "wire_thickness_A": 13.2, "partner_thickness_A": 10.3, "wire_atoms_in_a_full_layer": 12, "wire_atoms_added_at_the_interface": 0, "wires_outer_layers": [{"atoms": 12, "spacing_from_the_partners_first_layer_A": 2.29}], "pairs_across_the_interface": {"Ir-C": {"shortest_A": 2.82}, "Ir-Si": {"shortest_A": 2.41, "within_3.02_A": {"pairs_per_nm2": 23.4, "mean_A": 2.69}}}, "work_of_separation_J_m2": 4.42, "work_of_parting_one_layer_within_the_wire_J_m2": 4.22, "found_by": "learned potentials' searches over translations and the number of the wire's atoms, with the lowest forms relaxed in r²SCAN. The orientation and termination were chosen, and the interface was kept sharp."}, "in_the_perfect_crystal": [{"defect": "Zn on a site", "searched": {"PET-MAD": {"starts": 5, "forms": 1}, "r²SCAN": {"forms": 1}}, "forms": [{"form": "A", "Zn": {"neighbours_A": {"Ir": [2.72, 2.72, 2.72, 2.72, 2.72, 2.72, 2.72, 2.72, 2.72, 2.72, 2.72, 2.72]}, "next_atom_beyond_those_A": 3.83, "Voronoi_volume_A3": 14.3, "from_the_nearest_Ir_site_A": 0.0, "Bader_charge_e": 0.7}, "over_the_lowest_form_eV": {"r²SCAN": 0.0}}], "lowest_form_over_the_lowest_state_of_Zn_here_eV": {"r²SCAN": 0.0, "PBEsol": 0.0, "RPBE": 0.0}}, {"defect": "Zn in place of Ir, with one Ir vacancy", "searched": {"PET-MAD": {"starts": 20, "forms": 5, "paths": 12}, "r²SCAN": {"forms": 4, "paths": 2, "further_tops_looked_at": 1}}, "forms": [{"form": "A", "Zn": {"neighbours_A": {"Ir": [2.71, 2.71, 2.71, 2.71, 2.72, 2.72, 2.73, 2.74, 2.74, 2.74, 2.75, 2.78]}, "next_atom_beyond_those_A": 3.8, "Voronoi_volume_A3": 14.4, "from_the_nearest_Ir_site_A": 0.03, "Bader_charge_e": 0.71}, "emptiest_Ir_site_before_it_was_emptied": {"neighbours_A": {"Ir": [2.72, 2.72, 2.72, 2.72, 2.72, 2.72, 2.72, 2.72, 2.72, 2.72, 2.72, 2.72]}, "next_atom_beyond_those_A": 3.84, "Voronoi_volume_A3": 14.2}, "nearest_atom_to_that_site_now_A": 2.65, "Zn_to_that_A": 5.4, "over_the_lowest_form_eV": {"r²SCAN": 0.0}}, {"form": "B", "Zn": {"neighbours_A": {"Ir": [2.66, 2.66, 2.66, 2.66, 2.71, 2.71, 2.79, 2.79, 2.79, 2.79, 2.85]}, "next_atom_beyond_those_A": 3.7, "Voronoi_volume_A3": 15.7, "from_the_nearest_Ir_site_A": 0.14, "Bader_charge_e": 0.67}, "emptiest_Ir_site_before_it_was_emptied": {"neighbours_A": {"Ir": [2.72, 2.72, 2.72, 2.72, 2.72, 2.72, 2.72, 2.72, 2.72, 2.72, 2.72, 2.72]}, "next_atom_beyond_those_A": 3.84, "Voronoi_volume_A3": 14.2}, "nearest_atom_to_that_site_now_A": 2.58, "Zn_to_that_A": 2.58, "over_the_lowest_form_eV": {"r²SCAN": 0.04}}, {"form": "C", "Zn": {"neighbours_A": {"Ir": [2.71, 2.71, 2.72, 2.72, 2.72, 2.72, 2.73, 2.73, 2.73, 2.73, 2.74, 2.74]}, "next_atom_beyond_those_A": 3.83, "Voronoi_volume_A3": 14.3, "from_the_nearest_Ir_site_A": 0.01, "Bader_charge_e": 0.69}, "emptiest_Ir_site_before_it_was_emptied": {"neighbours_A": {"Ir": [2.72, 2.72, 2.72, 2.72, 2.72, 2.72, 2.72, 2.72, 2.72, 2.72, 2.72, 2.72]}, "next_atom_beyond_those_A": 3.84, "Voronoi_volume_A3": 14.2}, "nearest_atom_to_that_site_now_A": 2.67, "Zn_to_that_A": 4.71, "over_the_lowest_form_eV": {"r²SCAN": 0.06}}], "lowest_form_over_the_lowest_state_of_Zn_here_eV": {"r²SCAN": 1.63, "PBEsol": 1.88, "RPBE": 1.54}, "main_hops": [{"hop": 1, "between_forms": ["B", "B"], "atoms_that_move_A": [["Zn", 2.44]], "Zn_at_the_top": {"neighbours_A": {"Ir": [2.44, 2.44, 2.44, 2.44]}, "next_atom_beyond_those_A": 2.99, "Voronoi_volume_A3": 17.7, "Bader_charge_e": 0.65}, "top_over_its_two_ends_eV": {"r²SCAN": [0.55, 0.55]}, "top_over_the_lowest_form_eV": {"r²SCAN": 0.59}}, {"hop": 2, "between_forms": ["B", "B"], "atoms_that_move_A": [["Ir", 2.71]], "Ir_at_the_top": {"neighbours_A": {"Ir": [2.46, 2.5, 2.52, 2.84, 2.84, 3.0, 3.01], "Zn": [2.46]}, "next_atom_beyond_those_A": 3.54, "Voronoi_volume_A3": 17.8, "Bader_charge_e": -0.02}, "top_over_its_two_ends_eV": {"r²SCAN": [2.43, 2.43]}, "top_over_the_lowest_form_eV": {"r²SCAN": 2.48}}], "lowest_route_in_any_direction": {"hops_in_a_repeat": 4, "repeat_A": 2.72, "highest_hop": 2, "migration_barrier_eV": {"r²SCAN": 2.48, "PBEsol": 2.56, "RPBE": 2.33}}}, {"defect": "Zn as an interstitial, or on a site beside an interstitial Ir atom", "not_calculated": "The learned potential put this defect's forms, and any routes that it found, over 1 eV above another's."}], "at_the_interface": [{"defect": "Zn on a site", "searched": {"PET-MAD": {"starts": 20, "forms": 4}, "r²SCAN": {"forms": 2}}, "forms": [{"form": "A", "Zn": {"height_A": -1.12, "neighbours_A": {"Ir": [2.63, 2.63, 2.63, 2.75, 2.75, 2.75, 2.8, 2.8, 2.8], "C": [2.81], "Si": [2.95, 2.95, 2.95]}, "next_atom_beyond_those_A": 3.85, "Voronoi_volume_A3": 14.9, "from_the_nearest_Ir_site_A": 0.04, "Bader_charge_e": 0.67}, "over_the_lowest_form_eV": {"r²SCAN": 0.0}}], "lowest_form_over_the_lowest_state_of_Zn_here_eV": {"r²SCAN": 0.0, "PBEsol": 0.0, "RPBE": 0.0}}, {"defect": "Zn in place of Ir, with one Ir vacancy", "searched": {"PET-MAD": {"starts": 96, "forms": 64, "paths": 242}, "r²SCAN": {"forms": 9, "paths": 5, "further_tops_looked_at": 7}}, "forms": [{"form": "A", "Zn": {"height_A": -1.1, "neighbours_A": {"Ir": [2.61, 2.61, 2.61, 2.75, 2.76, 2.76, 2.81, 2.81, 2.82], "C": [2.8], "Si": [2.94, 2.94, 2.94]}, "next_atom_beyond_those_A": 3.85, "Voronoi_volume_A3": 14.9, "from_the_nearest_Ir_site_A": 0.05, "Bader_charge_e": 0.7}, "emptiest_Ir_site_before_it_was_emptied": {"height_A": -1.15, "neighbours_A": {"Ir": [2.67, 2.67, 2.67, 2.7, 2.7, 2.7, 2.77, 2.77, 2.77], "C": [2.82], "Si": [2.97, 2.97, 2.97]}, "next_atom_beyond_those_A": 3.84, "Voronoi_volume_A3": 14.8}, "nearest_atom_to_that_site_now_A": 2.62, "Zn_to_that_A": 5.44, "over_the_lowest_form_eV": {"r²SCAN": 0.0}}, {"form": "B", "Zn": {"height_A": -1.18, "neighbours_A": {"Ir": [2.61, 2.62, 2.63, 2.68, 2.69, 2.75, 2.88, 2.88], "Si": [2.67]}, "next_atom_beyond_those_A": 3.18, "Voronoi_volume_A3": 16.5, "from_the_nearest_Ir_site_A": 0.27, "Bader_charge_e": 0.55}, "emptiest_Ir_site_before_it_was_emptied": {"height_A": -1.15, "neighbours_A": {"Ir": [2.67, 2.67, 2.67, 2.7, 2.7, 2.7, 2.77, 2.77, 2.77], "C": [2.82], "Si": [2.97, 2.97, 2.97]}, "next_atom_beyond_those_A": 3.84, "Voronoi_volume_A3": 14.8}, "nearest_atom_to_that_site_now_A": 2.5, "Zn_to_that_A": 2.5, "over_the_lowest_form_eV": {"r²SCAN": 0.53}}, {"form": "C", "Zn": {"height_A": -1.21, "neighbours_A": {"Ir": [2.56, 2.6, 2.61, 2.65, 2.7, 2.71, 2.81, 2.87], "Si": [2.62]}, "next_atom_beyond_those_A": 3.18, "Voronoi_volume_A3": 15.8, "from_the_nearest_Ir_site_A": 0.19, "Bader_charge_e": 0.54}, "emptiest_Ir_site_before_it_was_emptied": {"height_A": -1.14, "neighbours_A": {"Si": [2.41], "Ir": [2.67, 2.69, 2.72, 2.72, 2.72, 2.72, 2.73, 2.74, 2.77]}, "next_atom_beyond_those_A": 3.35, "Voronoi_volume_A3": 14.8}, "nearest_atom_to_that_site_now_A": 2.42, "Zn_to_that_A": 2.57, "over_the_lowest_form_eV": {"r²SCAN": 1.13}}, {"form": "D", "Zn": {"height_A": -1.22, "neighbours_A": {"Si": [2.58], "Ir": [2.6, 2.64, 2.64, 2.68, 2.7, 2.73, 2.74, 2.81]}, "next_atom_beyond_those_A": 3.3, "Voronoi_volume_A3": 16.2, "from_the_nearest_Ir_site_A": 0.11, "Bader_charge_e": 0.53}, "emptiest_Ir_site_before_it_was_emptied": {"height_A": -1.14, "neighbours_A": {"Si": [2.41], "Ir": [2.67, 2.69, 2.72, 2.72, 2.72, 2.72, 2.73, 2.74, 2.77]}, "next_atom_beyond_those_A": 3.35, "Voronoi_volume_A3": 14.8}, "nearest_atom_to_that_site_now_A": 2.41, "Zn_to_that_A": 2.78, "over_the_lowest_form_eV": {"r²SCAN": 1.14}}], "lowest_form_over_the_lowest_state_of_Zn_here_eV": {"r²SCAN": 1.29, "PBEsol": 1.54, "RPBE": 1.2}, "main_hops": [{"hop": 1, "between_forms": ["C", "D"], "atoms_that_move_A": [["Zn", 2.63]], "Zn_at_the_top": {"height_A": -1.11, "neighbours_A": {"Ir": [2.38, 2.44, 2.48], "Si": [2.57]}, "next_atom_beyond_those_A": 2.91, "Voronoi_volume_A3": 18.0, "Bader_charge_e": 0.56}, "top_over_its_two_ends_eV": {"r²SCAN": [0.64, 0.63]}, "top_over_the_lowest_form_eV": {"r²SCAN": 1.77}}, {"hop": 2, "between_forms": ["B", "C"], "atoms_that_move_A": [["Ir", 2.37]], "Ir_at_the_top": {"height_A": -1.17, "neighbours_A": {"Si": [2.36], "Ir": [2.45, 2.5], "Zn": [2.5]}, "next_atom_beyond_those_A": 2.86, "Voronoi_volume_A3": 18.3, "Bader_charge_e": -0.61, "moment_muB": 0.32}, "top_over_its_two_ends_eV": {"r²SCAN": [2.12, 1.52]}, "top_over_the_lowest_form_eV": {"r²SCAN": 2.65}}], "lowest_route_along_[-101]": {"hops_in_a_repeat": 12, "repeat_A": {"[-101]": 5.44, "[1-21]": 0.0}, "highest_hop": 2, "migration_barrier_eV": {"r²SCAN": 2.65, "PBEsol": 2.67, "RPBE": 2.46}}, "lowest_route_along_[1-21]": {"hops_in_a_repeat": 12, "repeat_A": {"[-101]": 2.72, "[1-21]": 4.71}, "highest_hop": 2, "migration_barrier_eV": {"r²SCAN": 2.65, "PBEsol": 2.67, "RPBE": 2.46}}}, {"defect": "Zn as an interstitial, or on a site beside an interstitial Ir atom", "not_calculated": "The learned potential put this defect's forms, and any routes that it found, over 1 eV above another's."}], "result": {"in the perfect crystal": {"carried_in_r²SCAN_by": "Zn in place of Ir, with one Ir vacancy", "activation_energy_eV": {"r²SCAN": 4.11, "PBEsol": 4.43, "RPBE": 3.88}}, "along [-101]": {"carried_in_r²SCAN_by": "Zn in place of Ir, with one Ir vacancy", "activation_energy_eV": {"r²SCAN": 3.95, "PBEsol": 4.22, "RPBE": 3.66}}, "along [1-21]": {"carried_in_r²SCAN_by": "Zn in place of Ir, with one Ir vacancy", "activation_energy_eV": {"r²SCAN": 3.95, "PBEsol": 4.22, "RPBE": 3.66}}, "segregation_energy_eV_negative_if_bound": {"r²SCAN": -0.5, "PBEsol": -0.48, "RPBE": -0.48}, "easiest_top_over_the_lowest_state_in_the_perfect_crystal_eV": {"r²SCAN": 3.45, "PBEsol": 3.74, "RPBE": 3.19}, "easiest_direction_less_the_perfect_crystal_eV": {"r²SCAN": -0.16, "PBEsol": -0.22, "RPBE": -0.21}, "agreement": "The methods agree on the sign. In r²SCAN, PBEsol and RPBE the activation energy is lower along the interface. They span 0.06 eV, or 27% of the largest.", "with_the_segregation_energy_counted": {"about": "That difference plus the segregation energy is the change in the activation energy of the flux of Zn, while it's dilute and in equilibrium with the perfect crystal. A strongly bound one soon fills its sites, and then gains less.", "easiest_direction_less_the_perfect_crystal_eV": {"r²SCAN": -0.66, "PBEsol": -0.69, "RPBE": -0.69}, "agreement": "The methods agree on the sign. In r²SCAN, PBEsol and RPBE that flux has a lower activation energy along the interface. They span 0.03 eV, or 4% of the largest."}, "log10_rates": {"about": "The common logarithm of (kT/h) exp(−E/kT), per second, with that activation energy as E. The prefactor is assumed, and entropies and correlation are left out, so it may be off by a few powers of ten.", "at_100_C": {"easiest direction": {"r²SCAN": -40.5, "PBEsol": -44.1, "RPBE": -36.5, "spread": 7.6}, "perfect crystal": {"r²SCAN": -42.6, "PBEsol": -46.9, "RPBE": -39.5, "spread": 7.4}}, "at_400_C": {"easiest direction": {"r²SCAN": -16.4, "PBEsol": -18.4, "RPBE": -14.3, "spread": 4.1}, "perfect crystal": {"r²SCAN": -17.6, "PBEsol": -20.0, "RPBE": -15.9, "spread": 4.1}}}}, "structures": {"of": "Zn in place of Ir, with one Ir vacancy, at the interface, relaxed in r²SCAN", "cell_A": [[8.1561, 4.7089, 0.0], [-8.1561, 4.7089, 0.0], [0.0, 0.0, 23.4848]], "interface_at_z_A": 11.74, "symbols": "Si Si Si C C C Si Si Si C C C Si Si Si C C C Ir Ir Ir Ir Ir Ir Ir Ir Ir Ir Ir Ir Si Si Si C C C Si Si Si C C C Si Si Si C C C Si Si Si C C C Si Si Si C C C Si Si Si C C C Si Si Si C C C Si Si Si C C C Si Si Si C C C Ir Ir Ir Ir Ir Ir Ir Ir Ir Ir Ir Ir Ir Ir Ir Ir Ir Ir Ir Ir Ir Ir Ir Ir Ir Ir Ir Ir Ir Ir Ir Ir Ir Ir Ir Ir Ir Ir Ir Ir Ir Ir Ir Ir Ir Ir Ir Ir Ir Ir Ir Ir Ir Ir Ir Ir Ir Ir Zn", "lowest_form_A": [[2.73, 1.57, 20.45], [-2.7, 4.69, 20.45], [-0.01, 3.13, 20.45], [-1.8, 3.13, 20.97], [0.91, 1.56, 21.09], [0.91, 4.7, 21.06], [0.01, 6.28, 20.45], [-5.42, 9.4, 20.45], [-2.72, 7.84, 20.45], [-4.52, 7.84, 20.97], [-1.8, 6.27, 21.09], [-1.8, 9.41, 21.06], [5.45, 6.28, 20.45], [0.02, 9.4, 20.45], [2.71, 7.84, 20.45], [0.91, 7.84, 20.97], [3.63, 6.27, 21.09], [3.63, 9.41, 21.06], [0.9, 3.14, 23.01], [2.29, 0.78, 23.01], [4.99, 0.76, 23.01], [-1.8, 3.13, 23.06], [-1.82, 7.85, 23.01], [-0.43, 5.49, 23.01], [2.27, 5.46, 23.01], [-4.52, 7.84, 23.06], [3.62, 7.85, 23.01], [5.01, 5.49, 23.01], [7.7, 5.46, 23.01], [0.91, 7.84, 23.06], [2.8, 1.56, 12.9], [2.68, 4.63, 12.9], [-0.03, 3.19, 12.9], [-1.81, 3.14, 13.59], [0.91, 1.56, 13.44], [0.91, 4.7, 13.59], [0.91, 4.7, 15.45], [-1.8, 3.13, 15.45], [0.91, 1.56, 15.39], [-0.89, 1.56, 16.05], [-0.91, 4.7, 16.05], [1.82, 3.12, 16.05], [1.82, 3.12, 17.94], [-0.89, 1.56, 17.94], [-0.9, 4.7, 17.93], [-2.72, 4.71, 18.55], [0.02, 3.13, 18.56], [2.72, 1.55, 18.56], [0.06, 6.27, 12.86], [-0.03, 9.34, 12.9], [-2.73, 7.88, 12.86], [-4.52, 7.84, 13.59], [-1.8, 6.27, 13.42], [-1.81, 9.4, 13.59], [-1.8, 9.41, 15.45], [-4.52, 7.84, 15.45], [-1.8, 6.27, 15.38], [-3.61, 6.27, 16.05], [-3.62, 9.41, 16.05], [-0.9, 7.83, 16.05], [-0.9, 7.83, 17.93], [-3.61, 6.27, 17.93], [-3.62, 9.41, 17.94], [-5.44, 9.41, 18.56], [-2.7, 7.84, 18.55], [0.0, 6.26, 18.55], [5.53, 6.27, 12.9], [5.42, 9.37, 12.86], [2.69, 7.91, 12.9], [0.91, 7.83, 13.59], [3.63, 6.27, 13.4], [3.64, 9.41, 13.59], [3.63, 9.41, 15.45], [0.91, 7.84, 15.45], [3.63, 6.27, 15.4], [1.83, 6.27, 16.05], [1.82, 9.41, 16.05], [4.54, 7.83, 16.05], [4.54, 7.83, 17.94], [1.83, 6.27, 17.94], [1.82, 9.41, 17.94], [0.0, 9.41, 18.56], [2.74, 7.84, 18.56], [5.44, 6.26, 18.56], [2.26, 2.33, 1.75], [0.91, 4.7, 1.68], [-1.81, 4.71, 1.75], [-0.43, 2.34, 1.75], [3.64, 1.55, 3.94], [2.28, 3.91, 3.95], [-0.44, 3.92, 3.93], [0.91, 1.56, 3.97], [4.99, 0.79, 6.17], [-1.81, 3.13, 6.19], [0.92, 3.13, 6.16], [2.27, 0.77, 6.16], [-1.8, 4.72, 8.41], [-0.44, 2.34, 8.38], [2.27, 2.35, 8.38], [0.89, 4.7, 8.4], [-0.39, 3.83, 10.59], [3.53, 1.56, 10.59], [2.32, 4.0, 10.59], [-0.45, 7.04, 1.75], [-1.81, 9.41, 1.68], [-4.53, 9.42, 1.75], [-3.15, 7.05, 1.75], [0.92, 6.27, 3.95], [-0.45, 8.62, 3.94], [-3.17, 8.62, 3.95], [-1.81, 6.27, 3.98], [2.27, 5.49, 6.16], [-4.52, 7.84, 6.19], [-1.79, 7.84, 6.17], [-0.45, 5.47, 6.17], [-4.52, 9.41, 8.38], [-3.15, 7.04, 8.42], [-0.46, 7.04, 8.41], [-1.8, 9.39, 8.4], [-3.11, 8.54, 10.58], [0.82, 6.27, 10.58], [-0.4, 8.72, 10.59], [4.99, 7.04, 1.75], [3.63, 9.41, 1.68], [0.91, 9.42, 1.75], [2.28, 7.05, 1.75], [6.35, 6.27, 3.95], [4.99, 8.62, 3.95], [2.27, 8.62, 3.95], [3.63, 6.27, 3.97], [7.71, 5.49, 6.16], [0.92, 7.84, 6.19], [3.64, 7.84, 6.16], [4.99, 5.48, 6.16], [0.92, 9.41, 8.38], [2.27, 7.04, 8.38], [4.99, 7.06, 8.38], [3.65, 9.43, 8.41], [2.32, 8.54, 10.59], [3.63, 6.27, 10.61], [6.26, 6.27, 10.59], [5.04, 8.71, 10.58], [0.92, 1.56, 10.64]], "top_of_the_easiest_route_A": [[2.73, 1.57, 20.45], [-2.7, 4.69, 20.45], [-0.01, 3.13, 20.45], [-1.8, 3.13, 20.97], [0.91, 1.56, 21.09], [0.91, 4.7, 21.06], [0.01, 6.28, 20.45], [-5.42, 9.4, 20.45], [-2.72, 7.84, 20.45], [-4.52, 7.84, 20.97], [-1.8, 6.27, 21.09], [-1.8, 9.41, 21.06], [5.45, 6.28, 20.45], [0.02, 9.4, 20.45], [2.71, 7.84, 20.45], [0.91, 7.84, 20.97], [3.63, 6.27, 21.09], [3.63, 9.41, 21.06], [0.9, 3.14, 23.01], [2.29, 0.78, 23.01], [4.99, 0.76, 23.01], [-1.8, 3.13, 23.06], [-1.82, 7.85, 23.01], [-0.43, 5.49, 23.01], [2.27, 5.46, 23.01], [-4.52, 7.84, 23.06], [3.62, 7.85, 23.01], [5.01, 5.49, 23.01], [7.7, 5.46, 23.01], [0.91, 7.84, 23.06], [2.85, 1.52, 12.93], [2.73, 4.61, 12.88], [0.08, 3.05, 12.94], [-1.75, 3.11, 13.52], [0.98, 1.47, 13.5], [0.93, 4.65, 13.55], [0.93, 4.67, 15.43], [-1.77, 3.12, 15.42], [0.95, 1.52, 15.44], [-0.86, 1.55, 16.05], [-0.88, 4.69, 16.04], [1.84, 3.1, 16.05], [1.83, 3.12, 17.94], [-0.88, 1.56, 17.94], [-0.89, 4.69, 17.93], [-2.7, 4.7, 18.55], [0.03, 3.12, 18.55], [2.74, 1.54, 18.56], [0.08, 6.26, 12.88], [0.01, 9.3, 12.9], [-2.7, 7.88, 12.87], [-4.49, 7.82, 13.6], [-1.76, 6.29, 13.49], [-1.77, 9.4, 13.6], [-1.78, 9.4, 15.45], [-4.49, 7.82, 15.45], [-1.78, 6.27, 15.4], [-3.58, 6.26, 16.05], [-3.6, 9.4, 16.05], [-0.87, 7.83, 16.06], [-0.88, 7.83, 17.94], [-3.6, 6.26, 17.94], [-3.61, 9.4, 17.94], [-5.42, 9.41, 18.55], [-2.69, 7.83, 18.55], [0.02, 6.25, 18.55], [5.54, 6.24, 12.87], [5.51, 9.4, 12.88], [2.72, 7.89, 12.87], [0.95, 7.8, 13.59], [3.66, 6.24, 13.4], [3.71, 9.37, 13.58], [3.68, 9.39, 15.44], [0.94, 7.82, 15.45], [3.66, 6.25, 15.38], [1.85, 6.24, 16.04], [1.85, 9.38, 16.06], [4.57, 7.81, 16.03], [4.56, 7.82, 17.93], [1.84, 6.26, 17.93], [1.84, 9.4, 17.94], [0.02, 9.41, 18.56], [2.75, 7.82, 18.55], [5.46, 6.25, 18.55], [2.26, 2.34, 1.74], [0.9, 4.7, 1.68], [-1.82, 4.72, 1.75], [-0.44, 2.35, 1.75], [3.62, 1.57, 3.94], [2.26, 3.92, 3.95], [-0.46, 3.93, 3.93], [0.9, 1.57, 3.98], [4.96, 0.79, 6.16], [-1.83, 3.13, 6.17], [0.89, 3.15, 6.16], [2.26, 0.78, 6.19], [-1.79, 4.69, 8.27], [-0.49, 2.35, 8.4], [2.17, 2.39, 8.4], [0.88, 4.75, 8.36], [0.74, 1.76, 10.77], [3.37, 1.66, 10.63], [2.29, 4.01, 10.58], [-0.46, 7.05, 1.75], [-1.82, 9.41, 1.68], [-4.54, 9.43, 1.75], [-3.16, 7.06, 1.75], [0.9, 6.28, 3.94], [-0.47, 8.64, 3.94], [-3.18, 8.64, 3.95], [-1.83, 6.28, 3.96], [2.25, 5.51, 6.16], [-4.56, 7.85, 6.21], [-1.83, 7.85, 6.18], [-0.47, 5.5, 6.14], [-4.54, 9.42, 8.39], [-3.18, 7.04, 8.43], [-0.49, 7.08, 8.39], [-1.84, 9.39, 8.38], [-3.14, 8.58, 10.61], [0.73, 6.32, 10.58], [-0.45, 8.76, 10.59], [4.98, 7.05, 1.75], [3.62, 9.41, 1.68], [0.9, 9.42, 1.75], [2.28, 7.06, 1.75], [6.33, 6.28, 3.94], [4.97, 8.63, 3.93], [2.25, 8.64, 3.95], [3.61, 6.28, 3.98], [7.68, 5.5, 6.16], [0.89, 7.86, 6.2], [3.62, 7.86, 6.17], [4.96, 5.49, 6.17], [0.89, 9.44, 8.39], [2.25, 7.07, 8.4], [4.95, 7.08, 8.4], [3.63, 9.44, 8.44], [2.24, 8.59, 10.6], [3.54, 6.31, 10.59], [6.19, 6.29, 10.57], [5.5, 9.85, 10.57], [-0.44, 4.0, 10.55]]}, "run_times": ["search for forms and paths on the learned potential PET-MAD, 13 runs (107 to 144 atoms): 2 to 1,626 s each on 8 vCPUs (AMD EPYC, Intel Xeon).", "search for forms and paths on the learned potential PET-MAD, 2 runs (143 to 145 atoms): 1,589 to 4,970 s each on 16 vCPUs (AMD EPYC, Intel Xeon).", "force constants on the learned potential PET-MAD, from which DFT's optimiser starts, 5 runs (143 to 144 atoms): 71 to 151 s each on 8 vCPUs (AMD EPYC, Intel Xeon).", "r²SCAN relaxations of forms, paths and saddles in the DFT code, 8 runs (143 to 144 atoms): 22 to 158 s each on one H100.", "r²SCAN single point, with a search for lower electronic states, in the DFT code, 13 runs (107 to 144 atoms): 41 to 71 s each on one H100.", "PBEsol stresses of the perfect crystal, for its lattice, in the DFT code (1 atoms): 5 s on 16 vCPUs (AMD EPYC).", "PBEsol single point, with a search for lower electronic states, in the DFT code, 7 runs (107 to 144 atoms): 19 to 42 s each on one H100.", "RPBE stresses of the perfect crystal, for its lattice, in the DFT code (1 atoms): 5 s on 16 vCPUs (AMD EPYC).", "RPBE single point, with a search for lower electronic states, in the DFT code, 7 runs (107 to 144 atoms): 21 to 33 s each on one H100.", "r²SCAN single point, with a search for lower electronic states, in the DFT code, 2 runs (108 to 144 atoms): 42 to 49 s each on one H200.", "PBEsol single point, with a search for lower electronic states, in the DFT code, 2 runs (108 to 144 atoms): 110 to 323 s each on 16 vCPUs (AMD EPYC).", "RPBE single point, with a search for lower electronic states, in the DFT code, 2 runs (108 to 144 atoms): 113 to 300 s each on 16 vCPUs (AMD EPYC).", "r²SCAN relaxations of forms, paths and saddles in the DFT code, 6 runs (107 to 108 atoms): 356 to 1,026 s each on 8 vCPUs (AMD EPYC 9755, Intel Xeon)."]}